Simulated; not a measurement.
{"formula": "La8Ir5Cu", "space_group": "I-4", "property": "plasma frequency and Fermi velocity", "method": {"name": "r²SCAN", "program": "The DFT code and BoltzTraP2 26.3.1", "known_error": "In our tests on 28 metals, its plasma frequencies missed the measured ones by 13% in the median and were mostly too high, most of all in the magnets Fe and FeSn, at 1.7 and 2.6 times the measured."}, "notes": ["BoltzTraP2 interpolated the bands from 87 irreducible k-points. The sums over the Fermi surface are at 300 K, without spin–orbit coupling. The plasma frequency is Drude's, unscreened. All electrons are taken to have one mean free path λ, which isn't calculated. Correlations that make electrons heavier are left out."], "values": {"plasma_frequency_eV": 1.39, "rms_fermi_velocity_1e5_m_per_s": 3.48, "resistivity_times_mean_free_path_1e-16_ohm_m2": 98.5, "lowest_plasma_frequency_eV": 1.24, "highest_plasma_frequency_eV": 1.46, "resistivity_times_mean_free_path_along_best_axis_1e-16_ohm_m2": 90.4, "resistivity_times_mean_free_path_along_worst_axis_1e-16_ohm_m2": 120}, "structure": {"cell": {"a": 9.071, "c": 8.948}, "sites": [["La", "8g", 0.0559, 0.302, 0.9269], ["La", "8g", 0.0607, 0.1864, 0.3227], ["Ir", "2a", 0, 0, 0], ["Ir", "8g", 0.1341, 0.2458, 0.624], ["Cu", "2c", 0, 0.5, 0.25]], "relaxed_in": "r²SCAN", "starting_structure": "a calculated one from the Alexandria database"}, "ground_state": {"method": "r²SCAN", "program": "dft", "energy_above_hull_meV_per_atom": 9, "magnetic_order": "none"}, "notes_on_the_results": {"notes": ["The plasma frequency is 1.46 eV in the ab plane and 1.24 along c, with a root mean square of 1.39. On their own k-mesh, these sums have 0.16 states per eV and atom at the Fermi level.", "The resistivity times λ is 90.4 × 10⁻¹⁶ Ω m² in the ab plane and 120 along c, with a harmonic mean of 98.5."]}, "run_times": {"this_property": ["r²SCAN single point with band energies, 3 runs (14 atoms, 108 k-points): from 29 s (bands at 32 k-points) to 1.8 min (bands at 320 k-points) on 16 vCPUs (Intel Xeon), summing to 2.9 min.", "BoltzTraP2, band interpolation and Boltzmann transport, 2 runs (14 atoms, 7 bands): 2 s (32 irreducible k-points) and 3 s (87 irreducible k-points) on 4 vCPUs (AMD EPYC).", "Together these used 47 vCPU-minutes."]}}